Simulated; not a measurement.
{"formula": "SnGe2F6", "space_group": "C2/c", "property": "relaxed structure and formation energy", "method": {"name": "r²SCAN+rVV10", "program": "dft", "known_error": "On crystals of molecules or chains in our tests, it missed measured formation enthalpies by 0.07 eV per atom and volumes by 3% on average; but in 131 F-rich crystals, r²SCAN+rVV10, mostly without a U, made every volume smaller than the measured one, by 6% on average. Its competing phases and elements may have used any of our builds. Put on one zero, their energies agreed within 0.13 meV per atom in nine of ten, but about one magnetic run in fifty ended in another state."}, "notes": ["DFT took every step of the relaxation. No distortion of lower symmetry was looked for, except any that an order of spins or orbitals brings, so the crystal may be unstable against one.", "The values with spin–orbit coupling rest on a further run, with no atom moved. All the others leave it out.", "The hull is built from a list of measured and predicted phases of these elements, in the same method. Most of those were relaxed by a learned potential and then loosely by DFT, which in a few left the potential's cell as it was.", "A label such as F1 counts that element's sites, in the structure's order.", "The formation energy is relative to grey Sn, diamond Ge and F₂ molecules.", "Our list of phases has no other structure of this formula, so none was compared.", "The gap of a halide in r²SCAN+rVV10 is typically 25 to 35% too narrow, by our tests."], "caution": "Some of these results are doubtful; see the notes after them.", "structure": {"cell": {"a": 10.652, "b": 9.67, "c": 7.577, "beta": 132.75}, "sites": [["Sn", "4e", 0, 0.1089, 0.25], ["Ge", "8f", 0.1555, 0.3749, 0.0901], ["F", "8f", 0.1058, 0.0701, 0.7139], ["F", "8f", 0.2062, 0.4032, 0.3788], ["F", "8f", 0.2293, 0.1965, 0.183]], "relaxed_in": "r²SCAN+rVV10", "before_relaxation": {"source": "a calculated one from the Alexandria database", "space_group": "C2/c", "cell": {"a": 10.21, "b": 10.996, "c": 7.453, "beta": 130.32}, "sites": [["Sn", "4e", 0, 0.0988, 0.25], ["Ge", "8f", 0.1434, 0.3768, 0.0969], ["F", "8f", 0.1143, 0.0644, 0.712], ["F", "8f", 0.1899, 0.3997, 0.3876], ["F", "8f", 0.2132, 0.2156, 0.1768]]}}, "values": {"formation_energy_eV_per_atom": -2.255, "energy_above_hull_meV_per_atom": 81, "cohesive_energy_eV_per_atom": 4.13, "band_gap_eV": 3.85, "gap_is_direct": false, "least_direct_gap_eV": 4.01, "density_g_per_cm3": 4.38, "volume_Å3_per_atom": 15.92, "magnetic_order": "none", "formation_energy_with_spin_orbit_eV_per_atom": -2.25, "band_gap_with_spin_orbit_eV": 3.83, "least_direct_gap_with_spin_orbit_eV": 3.99, "dimensions_of_bonding": 1, "is_polar": false, "nearest_neighbours_Å": {"Ge–F": 1.83, "Sn–F": 2.18}, "neighbours": {"Sn": "4 F (2 at 2.18 and 2 at 2.40 Å) [SnF₄, with angles of 75, 101 and 174°]", "Ge": "3 F (1 at 1.83, 1 at 1.88 and 1 at 1.96 Å) [GeF₃ trigonal pyramid]", "F1": "1 Ge at 1.96 Å and 1 Sn at 2.18 Å (Ge–F–Sn 130°)", "F2": "1 Ge at 1.88 Å and 1 Sn at 2.40 Å (Ge–F–Sn 118°)", "F3": "1 Ge at 1.83 Å"}, "shortest_distances_of_other_pairs_Å": {"Ge–Ge": 3.54, "Sn–Ge": 3.68}, "lowest_mixture_of_other_formulas": [{"formula": "SnGeF6", "space_group": "C2/c", "share_of_atoms": 0.889, "formation_energy_eV_per_atom": -2.628, "structure_is_from": "Alexandria"}, {"formula": "Ge", "share_of_atoms": 0.111}], "energy_above_that_mixture_meV_per_atom": 81, "lower_form_from_a_second_start": {"space_group": "C2/c", "cell": {"a": 12.1, "b": 8.238, "c": 9.22, "beta": 137.09}, "sites": [["Sn", "4e", 0, 0.0946, 0.25], ["Ge", "8f", 0.1941, 0.3863, 0.1782], ["F", "8f", 0.0906, 0.0998, 0.6958], ["F", "8f", 0.2694, 0.5017, 0.4136], ["F", "8f", 0.262, 0.2028, 0.3436]]}}, "notes_on_the_results": {"notes": ["Through its 4 F, Sn shares corners with 4 Ge. Through its 3 F, Ge shares corners with 2 Sn.", "The strongest bonds, judged by their lengths, form chains, and the shortest contact between those is Sn–F at 2.94 Å.", "Started from a learned potential's guess instead, DFT relaxes the crystal into another form, with space group C2/c and 17.38 Å³ per atom, which is 10 meV per atom lower, and which the energy above the hull doesn't count.", "Neighbours in that form: Sn has 6 F (2 at 2.20, 2 at 2.31 and 2 at 2.75 Å) [2 more F at 3.05 Å]. Ge has 3 F (1 at 1.86, 1 at 1.88 and 1 at 1.93 Å) [GeF₃ trigonal pyramid]. F1 has 1 Ge at 1.93 Å and 1 Sn at 2.20 Å (Ge–F–Sn 126°). F2 has 1 Ge at 1.88 Å and 1 Sn at 2.31 Å (Ge–F–Sn 118°). F3 has 1 Ge at 1.86 Å and 1 Sn at 2.75 Å (Ge–F–Sn 107°). The shortest Sn–Ge distance is 3.60 Å and Ge–Ge 3.71 Å.", "In that form the strongest bonds, judged by their lengths, form chains, and the shortest contact between those is F–F at 2.68 Å.", "The other values and the later notes are of the crystal, and not of that form.", "No moments survive from a start with parallel spins.", "The band gap is indirect, from a point near k = (0.42, 0, 0.08) to a point near k = (0.12, 0, −0.54). The least direct gap lies at a point near k = (0.18, 0, 0.29). Here k is in the reciprocal axes of the conventional cell."]}, "run_times": {"relaxation_and_ground_state": ["The learned potential PET-MAD, first guess at the structure, which DFT may not use (18 atoms): 21 s on 4 vCPUs (AMD EPYC).", "r²SCAN+rVV10 single point (18 atoms, 3×3×3 k-mesh, spin-polarised): 9 s on 16 vCPUs (AMD EPYC).", "r²SCAN+rVV10 single point, 2 runs (18 atoms, 3×3×3 k-mesh): 9 s and 18 s (spin-polarised) on 4 vCPUs (AMD EPYC).", "r²SCAN+rVV10 relaxation, 6 runs (18 atoms): from 9 s (5×5×5 k-mesh, 2 steps) to 18 s (3×3×3 k-mesh, 12 steps) on 16 vCPUs (AMD EPYC), summing to 73 s.", "r²SCAN+rVV10 single point with band energies, 3 runs (18 atoms, 32 k-points): from 8 s (bands at 25 k-points) to 14 s (bands at 77 k-points) on 16 vCPUs (AMD EPYC), summing to 32 s.", "r²SCAN+rVV10+SOC single point with band energies (18 atoms, 3×3×3 k-mesh, bands at 14 k-points): 14 s on 16 vCPUs (AMD EPYC).", "Together these used 37 vCPU-minutes."]}}